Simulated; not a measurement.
{"formula": "Be", "space_group": "P6_3/mmc", "property": "the elastic constants, and the bulk, shear and Young's moduli", "method": {"name": "small strains, starting from the crystal as relaxed in BLYP", "program": "our DFT code", "run_in": "BLYP", "as_run": ["Our DFT code strained the relaxed crystal, in BLYP."], "in_general": "The cell is strained slightly along each independent direction, its atoms are relaxed, and the elastic constants are read from the stresses, in the ground state's own method and magnetic order. The moduli are Hill's means for a dense polycrystal at 0 K. They say how a perfect crystal gives at first, and nothing of when it yields or breaks. Our DFT code, VASP or ABINIT gives the forces and stresses, and our own scripts fit the constants to them. Outside our DFT code they also relax the atoms, and they correct VASP's stress for its cutoff."}, "notes": ["Our DFT code strained the relaxed crystal, in BLYP."], "values": {"bulk_modulus_in_GPa": 121, "shear_modulus_in_GPa": 151, "Young's_modulus_in_GPa": 320}, "structure": {"cell": {"a": 2.268, "c": 3.558}, "sites": [["Be", "2c", "1/3", "2/3", 0.25]], "relaxed_in": "BLYP", "starting_structure": "a measured one from the Crystallography Open Database"}, "notes_on_the_results": {"notes": ["Elastic constants in GPa (atoms relaxed under strains of about 2%, x along a and y in the plane of a and b): C₁₁ = 299, C₁₂ = 24.9, C₁₃ = 21.4, C₃₃ = 358, C₄₄ = 162.", "A polycrystal, by Hill's mean: bulk modulus 121 GPa, shear modulus 151 GPa, Young's modulus 320 GPa, Poisson's ratio 0.06."]}, "run_times": {"this_calculation": ["Our DFT code, BLYP relaxation in a fixed cell for the elastic constants, 2 runs (2 atoms, 29,808 k-points, 1 step): 2 s each on 4 vCPUs (AMD EPYC).", "Our DFT code, BLYP relaxation in a fixed cell for the elastic constants, 2 runs (2 atoms, 29,808 k-points, 3 steps): 8 to 10 s each on 16 vCPUs (AMD EPYC).", "Together these used 5.1 vCPU-minutes."]}}